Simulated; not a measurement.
{"formula": "CsBeF3", "space_group": "Pnma", "property": "Seebeck coefficient against doping and temperature", "of": {"carriers": "holes"}, "method": {"name": "Boltzmann equation at a constant relaxation time, on HSE06's bands with spin–orbit coupling", "program": "The DFT code and BoltzTraP2 26.3.1", "known_error": "In our only tests with gaps over 1 eV in r²SCAN, on three oxides and TiCoSb, whose gaps reach 2.2 eV, it fell short of all 14 measured coefficients, typically by a third. Our tests had bands that were fitted to HSE06's levels at fewer k-points. Our checks add no k-points between the lines that a note describes, so a value can occasionally be off by several times what they show, above all where many bands cross near an edge, as in a supercell."}, "notes": ["Each mass is that of one parabolic band with as many holes and the same conductivity or Seebeck coefficient.", "The values without an axis are for grains of all orientations side by side.", "While one sign of carrier conducts, the coefficient depends on how the relaxation time changes with energy, and not on its length. The second set of values has scattering in proportion to the density of states, which in doped crystals missed measurements by more, nearly always falling short, and sometimes had the wrong sign.", "Doping only moves the Fermi level in the static crystal's bands, which is crude at 10²¹ per cm³. Phonon drag and polarons are left out, and whether the crystal can be so doped or so heated isn't calculated.", "The remaining notes are on the crystal's structure and ground state.", "The gap of a halide in r²SCAN is typically 25 to 35% too narrow, by our tests."], "caution": "Some of these results are doubtful; see the notes after them.", "structure": {"cell": {"a": 4.823, "b": 6.047, "c": 12.523}, "sites": [["Cs", "4c", 0.2337, 0.25, 0.105], ["Be", "4c", 0.319, 0.25, 0.8203], ["F", "4c", 0.1409, 0.25, 0.7135], ["F", "8d", 0.2368, 0.5392, 0.382]], "relaxed_in": "r²SCAN", "starting_structure": "a calculated one from the Materials Cloud three-dimensional crystals database, as copied in the data set Massive Atomic Diversity"}, "values": {"net_doping_per_cm3": [1e+18, 1e+19, 1e+20, 1e+21], "seebeck_coefficient_microvolt_per_K": {"300 K": [776, 577, 379, 182], "600 K": [840, 641, 443, 245], "900 K": [881, 682, 484, 286]}, "seebeck_coefficient_with_scattering_by_density_of_states_microvolt_per_K": {"300 K": [739, 541, 342, 144], "600 K": [814, 616, 418, 221], "900 K": [864, 666, 468, 271]}, "seebeck_coefficient_by_axis_microvolt_per_K": {"a": {"300 K": [782, 583, 385, 188], "600 K": [846, 648, 450, 252], "900 K": [892, 694, 496, 298]}, "b": {"300 K": [768, 570, 372, 174], "600 K": [830, 632, 433, 235], "900 K": [870, 671, 473, 275]}, "c": {"300 K": [null, null, null, null], "600 K": [null, null, null, null], "900 K": [null, null, null, null]}}, "conductivity_over_relaxation_time_1e18_per_ohm_m_s": {"300 K": [0.0033, 0.033, 0.33, 3.0], "600 K": [0.0018, 0.018, 0.17, 1.6], "900 K": [0.0012, 0.012, 0.12, 1.1]}, "conductivity_over_relaxation_time_by_axis_1e18_per_ohm_m_s": {"a": {"300 K": [0.0027, 0.027, 0.27, 2.4], "600 K": [0.0015, 0.015, 0.15, 1.4], "900 K": [0.0011, 0.011, 0.11, 1.0]}, "b": {"300 K": [0.0066, 0.065, 0.65, 5.7], "600 K": [0.0032, 0.032, 0.32, 3.0], "900 K": [0.0021, 0.021, 0.21, 2.0]}, "c": {"300 K": [null, null, null, null], "600 K": [null, null, null, null], "900 K": [null, null, null, null]}}, "fermi_level_below_the_valence_band_top_eV": {"300 K": [-0.19, -0.13, -0.07, 0.0], "600 K": [-0.43, -0.31, -0.19, -0.07], "900 K": [-0.68, -0.51, -0.33, -0.14]}, "conductivity_mass_in_electron_masses": {"300 K": [8.5, 8.5, 8.6, 9.5], "600 K": [16, 16, 16, 17], "900 K": [24, 24, 24, 25]}, "seebeck_mass_in_electron_masses": {"300 K": [8.9, 8.9, 8.8, 8.2], "600 K": [7.3, 7.3, 7.3, 7.0], "900 K": [6.7, 6.7, 6.7, 6.6]}, "highest_power_factor_over_relaxation_time_1e10_W_per_m_K2_s": {"300 K": 9.8, "600 K": 9.8, "900 K": 9.3}, "doping_at_that_power_factor_per_cm3": {"300 K": 9e+20, "600 K": 1e+21, "900 K": 1e+21}, "seebeck_coefficient_at_that_power_factor_microvolt_per_K": {"300 K": 191, "600 K": 245, "900 K": 286}, "gap_of_these_bands_eV": 8.9}, "ground_state": {"method": "r²SCAN", "program": "dft", "energy_above_hull_meV_per_atom": 0, "magnetic_order": "none"}, "notes_on_the_results": {"notes": ["The holes are so heavy that they may hop rather than move in bands, which the calculation assumes.", "HSE06's levels were calculated at every k-point. A rough fit to them, from r²SCAN's bands, served only to choose the first of those k-points.", "The bands have a gap of 8.90 eV, against a gap of 7.65 eV in r²SCAN with spin–orbit coupling.", "The sums count the calculated bands' states within 1.2 eV of the band edges, with BoltzTraP2's limit on the Fermi function's argument (fd._FD_XMAX) set to 60. For the second set, our script finds the mean squared velocity at each energy in bins of 0.005 meV, on up to eight randomly shifted k-meshes.", "BoltzTraP2 interpolated the bands from 477 k-points that symmetry leaves distinct, and misses further points near the edges by about 1 meV. The crystal's lattice planes lie up to 12.5 Å apart, so each k-point near a band edge was put on a line of 16 across the zone, at right angles to those planes. As a check, the sums were repeated with lines of half as many, and with a Fourier series that is smoother from one line to the next, each time with other random shifts. That changes the given tables of Seebeck coefficients and conductivities by 2% or less, with a coefficient's size taken as at least 86 μV/K and at most 500. Any that it changes by over 5%, or doesn't give, is null, as is an axis's coefficient wherever its conductivity is. So is any mass or power factor that rests on one, or itself changes by over 10%, or whose best doping isn't settled.", "The highest power factor is sought among the dopings of 10¹⁷ to 10²¹ per cm³ that give the coefficient the carriers' own sign, and leave the Fermi level within 0.5 eV of the gap. At 600 and 900 K it is still rising at one of those limits.", "The remaining notes are on the crystal's structure and ground state.", "The crystal's relaxation began in space group P2_12_12_1 with 20 atoms in the primitive cell, and ended within 0.03 Å of the higher symmetry of space group Pnma."]}, "run_times": {"this_property": ["r²SCAN+SOC single point with band energies, 5 runs (20 atoms, 24 k-points): from 10 s (bands at 8 k-points) to 53 s (bands at 79 k-points) on 16 vCPUs, summing to 1.9 min.", "Gaussian-process model of a hybrid's correction to the bands, 3 runs: 1 to 2 s each on 4 vCPUs (AMD EPYC), summing to 4 s.", "HSE06+SOC single point with band energies, 3 runs (20 atoms, 18 k-points, light settings): from 78 s to 1.7 min (both of those: bands at 9 k-points) on 32 vCPUs (Intel Xeon), summing to 4.4 min.", "HSE06+SOC single point with band energies, 7 runs (20 atoms, 18 k-points, light settings): from 17 min to 36 min (both of those: bands at 73 k-points) on 32 vCPUs (Intel Xeon), summing to 2.8 h.", "BoltzTraP2, band interpolation and Boltzmann transport, 3 runs (20 atoms, 22 bands): from 28 s (257 irreducible k-points) to 35 s (477 irreducible k-points) on 4 vCPUs (AMD EPYC), summing to 97 s.", "Together these used 94 vCPU-hours."]}}